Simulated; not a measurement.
{"formula": "SrSnO3", "space_group": "Imma", "property": "point defect", "of": {"defect": "Sb on Sn's site"}, "method": {"name": "r²SCAN supercell at one k-point, searched from several starting structures in PBEsol, relaxed in VASP, given its energies by single points in our DFT code, corrected for its size, and set against HSE06's band edges, with VASP's changes of energy in a larger supercell of 130 atoms", "program": "VASP 6.6.1 for the supercells' structures, with our DFT code for their energies, our DFT code for the band edges and the permittivity, and pydefect 0.10.1 for the correction", "known_error": "Twenty donors' levels were 0.15 eV from measured ones on average, but the seven deeper than 0.1 eV were 0.4 off and the worst 1.4; formation energies were 0.5 eV off for Schottky and Frenkel pairs, nearly all in halides, and a like calculation of neutral oxygen vacancies was 0.8 eV off; those tests had no larger supercell. All those tests but the oxygen vacancies' had VASP's energies for the supercells, and not our DFT code's. The cells weren't relaxed again in our DFT code, which would usually change the energies only slightly."}, "notes": ["Charges from +1 to −1 were calculated, in a supercell of 60 atoms whose images lie 9.9 Å apart. There, at one mean-value k-point, away from Γ, VASP relaxed ten defect structures with PBEsol, and then, with r²SCAN, the best at each charge that the defect held. A relaxation stops, often at its first step in the second functional, once it is predicted to gain under 4 meV more in the first or 8 meV in the second, and that gain is counted. One that runs out of steps may have up to 50 meV left. The size correction (after Kumagai and Oba) uses a static permittivity of 13 to 22 by axis.", "The remaining notes are on the crystal's structure and ground state.", "The gap in r²SCAN is typically 20 to 30% too narrow, by our tests."], "caution": "Some of these results are doubtful; see the notes after them.", "structure": {"cell": {"a": 5.717, "b": 8.051, "c": 5.763}, "sites": [["Sr", "4e", 0, 0.25, 0.4927], ["Sn", "4a", 0, 0, 0], ["O", "4e", 0, 0.25, 0.9268], ["O", "8g", 0.25, 0.0402, 0.25]], "relaxed_in": "r²SCAN", "starting_structure": "a calculated one from the Materials Project"}, "values": {"host_band_gap_eV": 3.47, "stable_charges": [1, 0], "further_charges_may_be_stable": true, "transition_levels": [{"charges": "+1/0", "above_valence_band_eV": 3.45, "below_conduction_band_eV": 0.02, "kind": "shallow donor"}], "formation_energy_with_fermi_level_at_valence_band_top_eV": {"+1": -2.84, "0": 0.62}, "formation_energy_with_fermi_level_in_mid_gap_eV": -1.1, "growth_for_these_energies": {"favours_the_defect": "most", "chemical_potentials_from_elements_at_0_K_eV": {"Sb": -0.06, "Sn": -0.83}, "in_equilibrium_with": ["solid Sr₂Sb₂O₅ (structure by analogy)", "solid Sr₂Sb₂O₇ from the Materials Project"]}}, "ground_state": {"method": "r²SCAN", "program": "our DFT code", "energy_above_hull_meV_per_atom": 0, "magnetic_order": "none"}, "notes_on_the_results": {"notes": ["The perfect crystal gains by a distortion that a defect or a carrier set off in another calculation, so it is probably unstable at 0 K, and these numbers are for the undistorted form.", "Aligned by the mean electrostatic potential, HSE06's valence-band top lies 0.81 eV below r²SCAN's, and its conduction-band bottom 0.08 eV above r²SCAN's, whose gap is 2.58 eV with the supercell's settings. These values leave out spin–orbit coupling, which hardly changes the ground state's gap. Unless it is said below, a deep level stays put while those edges move, so its depth changes by that edge's shift.", "The formation energies and levels are from single points in our DFT code with r²SCAN, at the same k-point, on the structures that VASP relaxed: the perfect cell's and the defect's at charges of +1 and −1. The elements' energies are our DFT code's too, as the chemical potentials are. The structures, the spins, the orbitals that decide which states count, the band masses and the changes in the larger supercell are VASP's. So are r²SCAN's own gap and band edges above.", "With r²SCAN, VASP also relaxed the states that are stable or nearly so in a larger supercell, of 130 atoms whose images lie 12.7 Å apart, and corrected them likewise. That changed their energies by −0.01 eV at +1. The results include those changes, while the structures and any other state's energy are the first cell's. Counting from the valence-band top, the first cell alone gave (+1/0) shallow, about 0.017 eV from the conduction-band bottom by a hydrogen-like model.", "The level (+1/0) is shallow: no deeper state of its electron was found by a search that began in PBEsol, and a hydrogen-like model with a calculated band mass of 0.34 free-electron masses binds it by roughly 0.017 eV.", "At a charge of +1, it has 6 O at 2.00 Å, where Sn had 6 O at 2.06 Å.", "At a charge of −1 the extra electrons spread widely from each of the search's usual starting structures that settled in PBEsol, whose conduction band lies too low. So two distorted starting structures were relaxed again at a k-point where that band lies 1.22 eV higher. The lowest structure that kept those electrons localised wasn't the best at that charge back at the usual k-point. A DX centre isn't ruled out.", "With the Fermi level at the valence-band top, the formation energy is 5.13 eV at a charge of −1. By these runs that charge is never stable, and in a larger cell the defect may not keep it.", "O₂ is taken as no richer than at 1000 K and 1 bar, and all else is at 0 K. With the Fermi level less than 2.84 eV above the valence-band top its energy is below zero, so it would form until it had pushed the Fermi level back.", "Only the nearest neighbours are listed, so longer bonds may be left out. HSE06 often makes so wide a gap too narrow, by a few tenths of an eV or, in the widest, by over 2 eV, so levels may lie further from one edge or both than is given, and one just inside the true gap may be missed. The edges' error also passes into the formation energies of charged states, and of those with a shallow or localised carrier.", "Another form of this crystal is 4 meV per atom lower, so this one may be unstable to a distortion that this supercell can't hold."]}, "run_times": {"this_property": ["Our DFT code, r²SCAN single point, 4 runs: from 7 s (10 atoms, 4×4×4 k-mesh) to 45 s (60 atoms, 1 k-point, charged cell) on 4 vCPUs, summing to 1.9 min.", "Our DFT code, HSE06 single point with band energies (10 atoms, 4×4×4 k-mesh, bands at 1 k-point): 32 s on 16 vCPUs (AMD EPYC).", "Our DFT code, r²SCAN single point with band energies (10 atoms, 5×5×5 k-mesh, bands at 4 k-points): 8 s on 4 vCPUs (AMD EPYC).", "Our DFT code, r²SCAN DFPT Γ-point phonons, permittivity and Born charges with their ground state (10 atoms, 5×5×5 k-mesh, further k-points of its own for the field's response): 25 s on 16 vCPUs (AMD EPYC).", "pydefect, finite-size charge corrections, 12 runs: 2 to 3 s each on 4 vCPUs (AMD EPYC), summing to 27 s.", "Its runs, timed or not, include those on the perfect crystal, and any on an element, but not those behind its hull of competing phases."]}}